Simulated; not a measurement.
{"formula": "CaFe2Al", "space_group": "Pmma", "property": "magnetic ground state among collinear orders", "method": {"name": "r²SCAN", "program": "dft", "known_error": "On metals of V to Ni other than oxides and halides in our tests, it told rightly whether a magnet has a net moment or is an antiferromagnet in 82 of 96, made strong magnets' net moments 14% too large on average, and gave moments to 13 of 22 that have no magnetic order. Its competing phases and elements may have used any of our builds. Put on one zero, their energies agreed within 0.13 meV per atom in nine of ten, but about one magnetic run in fifty ended in another state."}, "notes": ["The moments are spins alone, and a site's is that within a sphere whose radius is about 0.4 of its atom's shortest bond.", "A label such as Fe1 counts that element's sites, in the structure's order.", "Moments that are too large can reverse the polarisation's sign, as they do in iron.", "r²SCAN puts the magnetic metals Cr, Fe and Co too low in energy beside many of their compounds, so one that has been made can seem unstable, most of all where that element is among its competing phases.", "In our tests r²SCAN made most magnetic metals' net moments too large, a few by over half. A weak moment can be several times too large, and even a large one may not be real."], "caution": "Some of these results are doubtful; see the notes after them.", "structure": {"cell": {"a": 5.186, "b": 3.956, "c": 7.146}, "sites": [["Ca", "2e", 0.25, 0, 0.3202], ["Fe", "2b", 0, 0.5, 0], ["Fe", "2e", 0.25, 0, 0.9086], ["Al", "2f", 0.25, 0.5, 0.6871]], "relaxed_in": "r²SCAN", "starting_structure": "a calculated one from the Alexandria database"}, "values": {"magnetic_order": "ferromagnetic", "kind_of_order_is_decided_in_this_method": true, "net_moment_μB_per_formula_unit": 4.66, "magnetisation_T": 0.74, "site_moments_μB": {"Ca": -0.09, "Fe1": 2.68, "Fe2": 2.61, "Al": -0.09}, "spin_polarisation_at_fermi_level_percent": -22, "list_of_orders": [{"order": "parallel spins", "energy_meV_per_magnetic_atom": 0}, {"order": "spins opposed in none of the Fe1–Fe2 pairs at 2.46 Å, none of the Fe1–Fe1 pairs at 2.58 Å and all of the Fe2–Fe2 pairs at 6.35 Å", "energy_meV_per_magnetic_atom": 1.3}, {"order": "spins opposed in 1/4 of the Fe1–Fe2 pairs at 2.46 Å, half of the Fe1–Fe1 pairs at 2.58 Å and half of the Fe2–Fe2 pairs at 6.35 Å", "energy_meV_per_magnetic_atom": 117}, {"order": "spins opposed in all of the Fe1–Fe2 pairs at 2.46 Å, none of the Fe1–Fe1 pairs at 2.58 Å and all of the Fe2–Fe2 pairs at 6.35 Å", "energy_meV_per_magnetic_atom": 367}]}, "ground_state": {"method": "r²SCAN", "program": "dft", "energy_above_hull_meV_per_atom": 142}, "notes_on_the_results": {"notes": ["By their coarse meshes of k-points, the list's energies can be several meV off.", "The polarisation is averaged over about 0.1 eV, and is negative since it favours the minority spin.", "This is the lowest state found from 20 collinear starts. The list's distances and energies, per Fe, are from rougher runs with fewer k-points, on the structure relaxed from parallel spins. With the two compared states relaxed and with the full k-points, the best other state lies 5.4 meV per Fe higher. The list leaves out further states, from +174 up."]}}